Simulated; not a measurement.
{"formula": "FeNi3", "space_group": "Pm-3m", "property": "dilute substitutional solute", "of": {"solute": "Te"}, "method": {"name": "r²SCAN supercell, relaxed in a fixed cell and corrected for its strain", "program": "dft", "known_error": "In pure non-magnetic metals, plain r²SCAN missed 22 measured heats of solution by 0.13 eV on average and up to 0.5, 32 changes of volume by 0.6 Å³ and up to 3.8, with transition metals' the worst, and 18 bindings with a vacancy by 0.07 eV and up to 0.2, and all three heats at saturation were 0.3 to 0.7 eV too high; no compound was checked; no magnet was checked in this functional."}, "notes": ["One atom of Te took the place of one of Fe or Ni in a ferromagnetic supercell of 64 atoms that repeats every 9.9 Å, and the atoms were relaxed in the fixed cell. Each of two unlike sites was calculated.", "No site between the atoms was calculated. Each relaxation kept its starting symmetry, so a lower form with less would have been missed. Zero-point motion and the entropy of vibrations are left out.", "The remaining notes are on the crystal's structure and ground state.", "r²SCAN can give a metal moments that are too large, or that the real one lacks, and can choose the wrong order."], "caution": "Some of these results are doubtful; see the notes after them.", "structure": {"cell": {"a": 3.514}, "sites": [["Fe", "1a", 0, 0, 0], ["Ni", "3c", 0, 0.5, 0.5]], "relaxed_in": "r²SCAN", "starting_structure": "a measured one from the Crystallography Open Database"}, "values": {"replaces": "Fe", "heat_of_solution_from_its_element_eV": 0.86, "chemical_potential_of_the_replaced_atom_for_that_heat_from_its_element_eV": -0.51, "heat_of_solution_at_saturation_eV": 1.25, "change_of_volume_Å3_per_solute_atom": 8.6}, "ground_state": {"method": "r²SCAN", "program": "dft", "energy_above_hull_meV_per_atom": 0, "magnetic_order": "ferromagnetic"}, "notes_on_the_results": {"notes": ["Its heat of solution on Fe is 0.86 eV, counted from trigonal Te (space group P3_121). That is for the growth of the host that favours the solute most, with a chemical potential, counted from the element at 0 K, of −0.51 eV for Fe, in equilibrium with solid FeNi₈ from Alexandria. It would be 1.92 eV on Ni, in the growth that favours each. At saturation the heat on Fe is 1.25 eV, with chemical potentials, counted from the elements at 0 K, of −0.40 eV for Te and −0.51 eV for Fe, in equilibrium with solid FeNi₈ from Alexandria and solid Ni₃Te₂ (structure by analogy). The higher that is, the less dissolves.", "Relaxing moves the nearest atoms: 12 Ni by 0.07 Å outwards on average. By the cell's stress and the host's bulk modulus, each atom of Te would swell the crystal by 8.6 Å³, or 79% of a mean atom's volume. For the fixed cell's strain, 0.05 eV has been taken off its energy there. For so large a misfit, larger cells changed the heats by up to 0.2 eV in our tests. The Te has next to no moment. It changes the crystal's net moment by −4.20 μB."]}, "run_times": {"this_property": ["Choice of a supercell: 2 s on 16 vCPUs (Intel Xeon).", "r²SCAN single point, 3 runs (4 atoms, 3,456 k-points, spin-polarised): 9 to 12 s each on 4 vCPUs (AMD EPYC), summing to 31 s.", "r²SCAN single point, 2 runs (64 atoms, 6×6×6 k-mesh, spin-polarised): 2.0 to 2.9 min each on 16 vCPUs (AMD EPYC).", "r²SCAN relaxation in a fixed cell, 4 runs (64 atoms, 3×3×3 k-mesh, spin-polarised): from 37 s (4 steps) to 74 s (5 steps) on 16 vCPUs (AMD EPYC), summing to 3.7 min.", "Together these used 2.4 vCPU-hours.", "Its runs, timed or not, include those on the perfect crystal, but not any shared ones behind its elements' energies and its competing phases."]}}